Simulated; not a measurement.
{"formula": "Tl3PbI5", "space_group": "P2_12_12_1", "property": "Bader charges", "method": {"name": "r²SCAN+rVV10, with Bader's analysis of the density", "program": "our DFT code", "known_error": "In our tests on over 100 crystals, our DFT code's and VASP's mean charges of an element differed by 0.01 e in the median, and by about 0.3 e at most, in perchlorates, where our DFT code's match a calculation with all the electrons."}, "notes": ["A Bader charge is not an oxidation state: in a salt it's usually smaller, and in an alloy it also counts how the atoms share the space.", "Our own script averages the atoms' charges, and gives any maximum of the density on a bond between two like atoms of a non-metal or metalloid to those atoms.", "The values leave out spin–orbit coupling.", "The remaining notes are on the crystal's structure and ground state.", "Without spin–orbit coupling, the gap in r²SCAN+rVV10 of a halide of Tl or Pb is typically about 10% too narrow.", "With spin–orbit coupling a gap in r²SCAN+rVV10 is usually too narrow, so it needn't be nearer the real one than the gap without."], "caution": "The crystal's structure or ground state is in some doubt; see the notes after the results.", "values": {"mean_charges_e": {"Tl": 0.61, "Pb": 1.03, "I": -0.57}, "mean_basin_volumes_Å3": {"Tl": 31.5, "Pb": 27.1, "I": 44.8}}, "structure": {"cell": {"a": 8.891, "b": 9.638, "c": 16.125}, "sites": [["Tl", "4a", 0.059, 0.0944, 0.2877], ["Tl", "4a", 0.075, 0.1711, 0.9747], ["Tl", "4a", 0.2182, 0.7026, 0.0554], ["Pb", "4a", 0.0733, 0.5446, 0.7947], ["I", "4a", 0.0862, 0.9979, 0.5235], ["I", "4a", 0.083, 0.8537, 0.8669], ["I", "4a", 0.0955, 0.4432, 0.3912], ["I", "4a", 0.2337, 0.2118, 0.7766], ["I", "4a", 0.2284, 0.3445, 0.1472]], "relaxed_in": "r²SCAN+rVV10", "starting_structure": "a calculated one from the Materials Project"}, "ground_state": {"method": "r²SCAN+rVV10", "program": "our DFT code", "energy_above_hull_meV_per_atom": 4, "magnetic_order": "none"}, "notes_on_the_results": {"notes": ["The remaining notes are on the crystal's structure and ground state.", "The ground state's band edges weren't searched for again with spin–orbit coupling, so its gap with that may be too wide."]}, "run_times": {"this_property": ["Our DFT code, r²SCAN+rVV10 single point with Bader charges (36 atoms, 36 k-points): 1.7 min on 16 vCPUs (AMD EPYC)."]}}